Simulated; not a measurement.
{"formula": "CsRbPtH2", "space_group": "R3m", "property": "orbital make-up of the electronic states", "method": {"name": "r²SCAN+rVV10, with Löwdin's projections of the states", "program": "our DFT code", "known_error": "In our tests on 61 crystals, our DFT code and VASP agreed within 0.05 eV on a centre and 1 point on a share nine times in ten, but another choice of orbitals often changes a share by 10 to 60% of itself, and typically moves a centre by 0.1 eV, or by 0.3 for an early metal's d and 0.7 for a metal's p."}, "notes": ["Our DFT code projects the states on free atoms' orbitals, made orthogonal by Löwdin's method, and our own script averages over energy, so counts and shares are approximate.", "A shell's centre is the mean energy of the middle 80% of its filled states, over all its element's atoms, and its marks are the means around their 10% and 90% points. Its count includes its share of the bonds, so a formally empty shell has one too.", "Energies are from the valence-band top, and states are counted down to −12 eV, or −17 for Cs 5p and Rb 4p. A shell may have gaps between its marks, so its centre is a mean and needn't be a level. Weight in a distant band can pull a mark far out, and the centre too.", "The shares of the highest filled and the lowest empty state are means over any states that are degenerate with them. Those within 0.3 eV can differ, since a flatter band nearby can outweigh that state.", "The empty d shell of Cs isn't projected on, so the other atoms' shares take in part of that weight.", "These states are calculated without spin–orbit coupling, which would split Cs 5p, Pt 5d and Rb 4p.", "The remaining notes are on the crystal's structure and ground state.", "The gap in r²SCAN+rVV10 is typically 20 to 30% too narrow, by our tests.", "With spin–orbit coupling a gap in r²SCAN+rVV10 is usually too narrow, so it needn't be nearer the real one than the gap without."], "caution": "Some of these results are doubtful; see the notes after them.", "values": {"filled_shells": {"Cs 5p": {"electrons_per_atom": 6.0, "centre_eV": -7.97, "lower_mark_eV": -8.1, "upper_mark_eV": -7.6}, "Rb 4p": {"electrons_per_atom": 6.0, "centre_eV": -10.73, "lower_mark_eV": -10.8, "upper_mark_eV": -10.7}, "Pt 5d": {"electrons_per_atom": 9.5, "centre_eV": -0.25, "lower_mark_eV": -2.0, "upper_mark_eV": 0.0}, "H 1s": {"electrons_per_atom": 1.4, "centre_eV": -2.41, "lower_mark_eV": -4.9, "upper_mark_eV": -1.3}}, "shares_within_0.3_eV_of_the_valence_band_top_percent": {"Pt 5d": 85, "H 1s": 1, "the rest": 14}, "shares_within_0.3_eV_of_the_conduction_band_bottom_percent": {"H 1s": 1, "Pt 5d": 1, "the rest": 97}, "shares_of_the_highest_filled_state_percent": {"Pt 5d": 97, "the rest": 3}, "shares_of_the_lowest_empty_state_percent": {"H 1s": 1, "Pt 5d": 1, "the rest": 99}}, "structure": {"cell": {"a": 5.33, "c": 17.868}, "sites": [["Cs", "3a", 0, 0, 0], ["Rb", "3a", 0, 0, 0.4905], ["Pt", "3a", 0, 0, 0.7427], ["H", "3a", 0, 0, 0.6494], ["H", "3a", 0, 0, 0.8348]], "relaxed_in": "r²SCAN+rVV10", "starting_structure": "a calculated one from the Open Quantum Materials Database"}, "ground_state": {"method": "r²SCAN+rVV10", "program": "our DFT code", "energy_above_hull_meV_per_atom": 24, "magnetic_order": "none"}, "notes_on_the_results": {"notes": ["The highest energy at which Cs 5p holds most of the states is −7.81 eV, and the next band begins 2.95 eV above that. The highest energy at which Rb 4p holds most of the states is −10.66 eV, and the next band begins 2.50 eV above that.", "The rest of the states lies in shells that aren't named, such as most elements' outer s, or in no orbital, as between the atoms. At the conduction-band bottom it is so large that the named shells are a poor description. Most metals' empty p shells aren't projected on, so their neighbours' counts and shares take in part of that weight."]}, "run_times": {"this_property": ["Our DFT code, r²SCAN+rVV10 single point with density of states (5 atoms, 6×6×6 k-mesh, 13×13×13 k-mesh for the density of states): 19 s on 16 vCPUs (Intel Xeon)."]}}